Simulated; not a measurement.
{"formula": "SnCO3", "space_group": "Pnma", "property": "large polarons", "method": {"name": "r²SCAN+rVV10, by Fröhlich's model and Feynman's solution of it, from the band masses, the Born charges and the vibrations at Γ, with the response to a field in r²SCAN", "program": "dft", "known_error": "In our tests on six simple semiconductors and halides, the electrons' coupling lay within 20% of the value that follows from measurements in five (listed by Devreese, arXiv:cond-mat/0004497) and was half of it in CuCl (whose measured phonon we took from memory), and holes, edges of d or f bands and compounds of Pb, Bi or Po weren't tested."}, "notes": ["Spin–orbit coupling is left out. Where an edge is made of the levels of Sn, other than s levels, it can change that carrier's mass severalfold, and the other values change with the mass.", "Masses are in electron masses, at the polar phonons' energy from each band edge, and α is the Fröhlich coupling. The model leaves out short-range forces, which can trap a carrier whatever its α.", "Here k is in the reciprocal vectors of the cell that is given.", "The remaining notes are on the crystal's structure and ground state.", "The gap in r²SCAN+rVV10 is typically 20 to 30% too narrow, by our tests."], "caution": "Some of these results are doubtful; see the notes after them.", "values": {"electron_frohlich_coupling": null, "electron_polaron_binding_meV": null, "electron_polaron_mass_m_e": null, "hole_frohlich_coupling": null, "hole_polaron_binding_meV": null, "hole_polaron_mass_m_e": null, "mean_longitudinal_polar_phonon_meV": null}, "structure": {"cell": {"a": 5.903, "b": 5.136, "c": 9.011}, "sites": [["Sn", "4c", 0.2492, 0.25, 0.0744], ["C", "4c", 0.3915, 0.25, 0.6705], ["O", "4c", 0.3975, 0.25, 0.5255], ["O", "8d", 0.116, 0.5322, 0.2392]], "relaxed_in": "r²SCAN+rVV10", "starting_structure": "a guess, made by putting other elements into another crystal's structure, and relaxing or resizing it with learned potentials"}, "ground_state": {"method": "r²SCAN+rVV10", "program": "dft", "energy_above_hull_meV_per_atom": 174, "magnetic_order": "none"}, "notes_on_the_results": {"notes": ["A vibration at Γ is too near zero to tell whether the crystal would distort. It lies at 18i cm⁻¹, and its kinetic energy is 68% Sn and 26% O.", "ε∞ is 3.74. What follows is for the undistorted crystal, and leaves out any vibration that stays imaginary with the long wave's own field. By the others, 1/ε∞ − 1/ε₀, as a mean over directions, is 0.206. The longitudinal polar modes that screen most lie between 10 and 174 meV. One mean stands for them only roughly. Of all this, only ε∞ counts as a value.", "Electrons, at Γ: the conductivity mass is 1.6, and α uses ⟨√m⟩² = 1.9. Summed over the polar modes, α is 6.11, and with a mean phonon of 34 meV the length √(ħ/2mω) is 7.7 Å. The polaron is bound by 234 meV, and its mass is 57. With the band's anisotropy, the coupling is taken to add to the polaron's mass as α = 8.17 would in a round band. By direction and band, the masses run from about 0.70 to 4.3 or more, so one mass stands for them only roughly. The polaron's binding and mass are unsure, since so strongly coupled a carrier may well trap itself and hop, which a large polaron's model doesn't describe. None of these numbers for the electrons counts as a value, since the crystal may distort.", "Holes, at a point near k = (0.5, 0.33, 0): the conductivity mass is 1.6, and α uses ⟨√m⟩² = 1.6, over 2 bands. Summed over the polar modes, α is 5.61, and with a mean phonon of 34 meV the length √(ħ/2mω) is 8.5 Å. The polaron is bound by 211 meV, and its mass is 9.2. The bands' mixing, which is left out, would make the polaron heavier. The polaron's binding and mass are unsure, since so strongly coupled a carrier may well trap itself and hop, which a large polaron's model doesn't describe. None of these numbers for the holes counts as a value, since the crystal may distort.", "The remaining notes are on the crystal's structure and ground state.", "Learned potentials relaxed some other structures of this formula and put them higher, and DFT didn't calculate them, so one may still be lower."]}, "run_times": {"this_property": ["r²SCAN+rVV10 finite-difference Γ-point phonons with their ground state (20 atoms, 36 k-points): 97 s on 16 vCPUs (Intel Xeon).", "r²SCAN DFPT permittivity and Born charges with their ground state (20 atoms, 36 k-points, further k-points of its own for the field's response): 17 s on 16 vCPUs (Intel Xeon).", "r²SCAN+rVV10 single point with band energies, 2 runs (20 atoms, 36 k-points): 12 s (bands at 56 k-points) and 17 s (bands at 99 k-points) on 16 vCPUs (Intel Xeon).", "r²SCAN+rVV10 single point with band energies (20 atoms, 36 k-points, bands at 1 k-point): 9 s on 4 vCPUs (Intel Xeon).", "Together these used 39 vCPU-minutes."]}}